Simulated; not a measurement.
{"material": "amorphous SiO₂/largely crystalline HfO₂ with an oxide layer of 50% Dy and 50% Pa", "family": "dipole layers between amorphous silica and largely crystalline hafnia", "design": {"dopant": "Dy", "codopant": "Pa", "share": 50}, "added_cations_1e14_per_cm2": {"Dy": 3.63, "Pa": 3.63}, "method": "Learned potentials made this structure. NEP89 quenched the two films, and PET-MAD relaxed them, and then, with every mass set to 25 u, melted the middle of the stack at 5000 K, held it at 3200 K for 4.5 ps, cooled it to 1400 K in 9 ps and then to 100 K, and relaxed it. r²SCAN in our DFT code at 500 eV (PAW, Γ point, dipole correction) then relaxed it for up to 12 steps, towards 0.12 eV/Å. Atoms tagged 0 stayed where the potentials put them, and those tagged 2 moved as one body. The undoped stacks' and crystalline oxides' values were calculated beforehand in our DFT code, with the same PAW files. A threshold shift is the vacuum step of a blank, which is the same stack with a layer of HfO₂, less this stack's. The learned potential is poor for open 4f shells, so it melted Y in place of Dy, and only the DFT relaxation tells the two apart. There Dy is trivalent, with its 4f electrons held in the core, so their levels are left out of the gap.", "check_against_measurements": "This method missed its check: for six elements, differences between mean shifts were 0.32 V off, where 0.25 was allowed and predicting no change gives 0.44. That supports a large change's direction, and not its size. The other quantities are unchecked. Measured with Dy alone, in other stacks: about −0.25 V from a 1 nm cap, of which an unknown share reached the interface (Van Elshocht et al., Journal of Vacuum Science and Technology B 27, 209, 2009). No measured shift was compared for Pa.", "limits": "There is no silicon channel, gate metal or fixed charge, and the layer was put at the interface by hand. The potentials have no explicit long-range electrostatics. PET-MAD's energies favour large dipoles more than r²SCAN's do, so it probably exaggerates differences between layers. The slab's free faces can set its gap. The melt's height is fixed by an assumed volume for each oxide, which the added thickness mostly repeats.", "note": "This is one small glass. Its step scatters from glass to glass by 0.6 to 1.2 V, depending on the layer, so only the mean of many is a prediction. A state's shares are as our DFT code divides it among the atoms, and another division would give other shares.", "caution": "Some of these results are doubtful; see the notes after them.", "zero_of_the_shifts": "The blank only adds HfO₂ to HfO₂, which should shift nothing, yet its vacuum step lies 0.26 ± 0.05 V from that of the stack with no layer, for an unknown cause. So the zero of these shifts is unsure by about that much, and those from the blank were mostly more negative than the measured ones. This layer's mean shift is negative from the blank and positive from the stack with no layer, so the calculation doesn't show which way it moves a threshold.", "threshold_shift_of_all_cells_V": {"mean": -0.192, "standard_error": 0.068, "cells": 128, "mean_from_the_stack_with_no_layer": 0.073}, "r2SCAN": {"vacuum_step_hafnia_less_silica_eV": -0.591, "slab_gap_eV": 2.641, "highest_filled_state_shares": {"O": 0.95, "Si": 0.0, "Hf": 0.04, "Dy": 0.0, "Pa": 0.0}, "lowest_empty_state_shares": {"O": 0.11, "Si": 0.0, "Hf": 0.0, "Dy": 0.0, "Pa": 0.88}, "threshold_shift_V": -1.27, "largest_force_left_eV_per_angstrom": 0.099, "dopants": {"Dy": {"effective_coordination_number": 5.21, "oxygen_bond_angstrom": 2.258, "share_of_its_oxygens_on_Si": 0.42, "share_of_its_oxygens_on_Hf": 0.37}, "Pa": {"effective_coordination_number": 4.98, "oxygen_bond_angstrom": 2.154, "share_of_its_oxygens_on_Si": 0.15, "share_of_its_oxygens_on_Hf": 0.65}}, "Si_O_Si_bridges": 42, "oxygens_on_one_Si": 12, "O_O_bonds": 0}, "structure_from_the_learned_potentials": {"cell_angstrom": [10.5, 10.5, 29.0], "elements": "O O O O Si O Si O O O O O Si O O Si Si Si O Si Si O O O Si O Si O O Si O O O Si O O O O O Si Si O O Si O O O O O Si Si O O O O O O Si Si O Si O O O Si Si O O Si O O Si O Hf Hf O O O O O O O O O O O O Hf O O Hf Hf O O O Hf Hf O O Hf O Hf Hf O Hf Hf Hf Hf O O Hf O Hf O O O O O O O O O O Hf O O O O Hf Hf Hf Hf O O O O Hf O Hf O O Hf O O O Dy Pa O Pa O Dy Pa O Dy O O O O O O Pa Dy O O O O O O", "tags": "010011110010000101000110111100010010000011101100100010111111000110101101212112222211122112221222111211121121112222121111211121222112122222212111111111111111111111111111", "positions_angstrom": [[7.958, 3.794, 7.446], [6.11, 8.577, 9.834], [5.118, 6.359, 5.146], [9.864, 5.05, 5.896], [2.935, 9.561, 9.417], [1.038, 2.793, 9.729], [3.809, 5.006, 10.136], [0.146, 1.703, 14.71], [9.252, 0.925, 7.598], [0.346, 1.408, 5.465], [4.478, 4.01, 11.27], [6.62, 9.999, 7.46], [1.799, 3.466, 8.409], [5.679, 4.941, 7.235], [5.818, 0.955, 5.287], [9.818, 7.182, 12.076], [1.825, 1.175, 6.142], [6.27, 7.015, 10.27], [1.164, 7.209, 6.353], [4.845, 2.131, 5.838], [5.746, 4.946, 5.602], [6.398, 3.588, 9.52], [6.188, 1.919, 11.522], [1.703, 10.051, 6.148], [1.048, 1.279, 10.388], [4.994, 6.086, 9.819], [7.839, 4.988, 13.26], [6.995, 4.346, 12.0], [5.318, 7.782, 7.476], [0.31, 5.913, 6.927], [3.46, 8.271, 5.801], [2.379, 5.346, 14.973], [8.858, 8.914, 8.627], [5.643, 9.071, 8.409], [2.85, 8.521, 10.688], [2.117, 8.838, 8.227], [7.311, 4.863, 5.138], [4.976, 3.59, 5.086], [1.847, 2.175, 7.43], [2.095, 8.552, 6.628], [8.983, 7.354, 9.096], [9.139, 8.455, 12.818], [7.717, 0.546, 9.749], [9.296, 1.217, 5.968], [8.007, 7.622, 19.464], [3.253, 4.026, 8.958], [4.357, 10.012, 8.727], [9.771, 6.56, 7.953], [7.58, 6.583, 9.381], [6.4, 3.652, 7.919], [5.002, 7.804, 5.876], [8.697, 2.614, 5.392], [9.814, 7.326, 10.473], [8.28, 0.032, 5.419], [10.289, 0.322, 9.922], [7.246, 10.227, 12.347], [2.537, 5.859, 10.672], [9.023, 0.019, 8.919], [7.468, 0.915, 11.292], [0.96, 7.261, 12.329], [6.719, 10.214, 5.823], [3.318, 1.574, 5.564], [5.481, 2.404, 7.348], [1.117, 1.226, 12.031], [9.645, 5.738, 16.514], [8.514, 4.124, 5.95], [2.359, 0.489, 9.872], [6.064, 8.851, 5.198], [6.017, 3.49, 11.08], [6.807, 5.947, 14.094], [1.253, 4.799, 7.66], [2.485, 7.201, 11.597], [6.39, 2.559, 22.09], [6.348, 8.19, 18.429], [7.854, 2.556, 23.483], [6.444, 7.138, 11.834], [0.003, 4.212, 20.19], [1.136, 6.059, 22.093], [1.137, 9.564, 22.09], [1.139, 2.562, 22.1], [9.112, 9.572, 21.892], [3.901, 7.813, 23.849], [10.25, 0.742, 20.211], [5.706, 0.671, 16.331], [10.011, 9.248, 17.992], [6.707, 4.304, 23.912], [3.864, 9.573, 21.894], [9.152, 2.728, 15.722], [10.338, 4.207, 16.447], [3.899, 4.311, 23.86], [5.277, 7.807, 22.384], [7.859, 6.056, 23.482], [7.701, 4.685, 19.141], [1.462, 7.812, 23.902], [9.115, 2.56, 21.901], [5.271, 0.809, 22.382], [4.202, 2.545, 19.813], [8.398, 3.717, 14.087], [5.172, 7.941, 20.249], [0.021, 0.812, 22.385], [7.349, 10.102, 18.873], [1.222, 7.732, 18.591], [9.105, 5.814, 19.752], [6.712, 7.807, 23.908], [4.036, 6.284, 19.729], [3.545, 9.771, 19.825], [7.859, 9.561, 23.479], [0.907, 2.317, 19.611], [4.58, 9.324, 18.112], [2.86, 10.474, 15.65], [2.609, 6.059, 23.479], [6.386, 9.558, 22.094], [2.608, 2.56, 23.487], [9.146, 4.311, 23.856], [2.637, 3.433, 18.845], [1.455, 0.809, 23.911], [3.894, 7.592, 15.381], [2.595, 2.674, 15.782], [5.537, 6.29, 18.307], [5.058, 0.734, 20.242], [9.146, 0.808, 23.857], [10.408, 7.81, 20.229], [4.79, 4.433, 20.3], [6.474, 4.577, 17.507], [6.704, 0.809, 23.908], [3.39, 7.053, 12.893], [3.897, 0.812, 23.856], [1.458, 4.313, 23.914], [0.024, 7.812, 22.38], [6.933, 1.286, 17.74], [4.62, 9.296, 16.019], [0.023, 4.309, 22.388], [8.839, 1.485, 17.284], [9.114, 6.062, 21.896], [9.151, 7.813, 23.849], [3.866, 6.057, 21.896], [2.608, 9.564, 23.477], [3.864, 2.564, 21.902], [5.271, 4.306, 22.387], [0.875, 1.758, 17.717], [6.388, 6.055, 22.097], [9.099, 9.476, 19.727], [2.668, 7.838, 20.029], [10.18, 6.624, 15.313], [8.044, 5.495, 16.623], [6.961, 8.266, 13.521], [9.804, 0.257, 13.191], [4.503, 2.167, 13.81], [6.227, 1.374, 14.314], [1.453, 8.286, 16.61], [4.536, 5.794, 14.471], [0.947, 10.381, 16.784], [5.437, 9.828, 14.165], [1.618, 7.415, 14.642], [5.783, 2.755, 18.473], [0.636, 9.664, 14.279], [8.206, 0.731, 14.706], [4.652, 4.639, 16.392], [7.062, 2.905, 16.203], [1.927, 9.73, 18.594], [2.442, 4.342, 16.811], [2.422, 1.46, 14.084], [10.192, 6.27, 18.014], [2.565, 6.104, 18.221], [6.422, 8.395, 16.438], [8.803, 1.634, 11.907], [2.568, 1.201, 20.032], [9.089, 5.841, 12.598]]}, "structure_after_r2SCAN": {"cell_angstrom": [10.5, 10.5, 29.0], "elements": "O O O O Si O Si O O O O O Si O O Si Si Si O Si Si O O O Si O Si O O Si O O O Si O O O O O Si Si O O Si O O O O O Si Si O O O O O O Si Si O Si O O O Si Si O O Si O O Si O Hf Hf O O O O O O O O O O O O Hf O O Hf Hf O O O Hf Hf O O Hf O Hf Hf O Hf Hf Hf Hf O O Hf O Hf O O O O O O O O O O Hf O O O O Hf Hf Hf Hf O O O O Hf O Hf O O Hf O O O Dy Pa O Pa O Dy Pa O Dy O O O O O O Pa Dy O O O O O O", "tags": "010011110010000101000110111100010010000011101100100010111111000110101101212112222211122112221222111211121121112222121111211121222112122222212111111111111111111111111111", "positions_angstrom": [[7.958, 3.794, 7.446], [6.125, 8.587, 9.83], [5.118, 6.359, 5.146], [9.864, 5.05, 5.896], [2.937, 9.58, 9.398], [1.014, 2.814, 9.706], [3.854, 4.995, 10.11], [0.375, 1.729, 14.636], [9.252, 0.925, 7.598], [0.346, 1.408, 5.465], [4.498, 3.97, 11.243], [6.62, 9.999, 7.46], [1.799, 3.466, 8.409], [5.679, 4.941, 7.235], [5.818, 0.955, 5.287], [9.928, 7.239, 12.077], [1.825, 1.175, 6.142], [6.311, 7.059, 10.367], [1.164, 7.209, 6.353], [4.845, 2.131, 5.838], [5.746, 4.946, 5.602], [6.425, 3.599, 9.517], [6.358, 1.97, 11.547], [1.703, 10.051, 6.148], [1.07, 1.3, 10.34], [5.06, 6.085, 9.894], [7.957, 5.043, 13.203], [6.975, 4.455, 12.001], [5.318, 7.782, 7.476], [0.31, 5.913, 6.927], [3.46, 8.271, 5.801], [2.649, 5.629, 15.053], [8.858, 8.914, 8.627], [5.643, 9.071, 8.409], [2.867, 8.556, 10.672], [2.117, 8.838, 8.227], [7.311, 4.863, 5.138], [4.976, 3.59, 5.086], [1.847, 2.175, 7.43], [2.095, 8.552, 6.628], [9.025, 7.368, 9.129], [9.308, 8.495, 12.898], [7.764, 0.587, 9.732], [9.296, 1.217, 5.968], [8.386, 7.751, 19.287], [3.276, 4.007, 8.939], [4.357, 10.012, 8.727], [9.771, 6.56, 7.953], [7.642, 6.604, 9.508], [6.4, 3.652, 7.919], [5.002, 7.804, 5.876], [8.697, 2.614, 5.392], [9.907, 7.443, 10.472], [8.28, 0.032, 5.419], [10.337, 0.302, 9.898], [7.512, 10.27, 12.334], [2.558, 5.863, 10.566], [9.049, 0.012, 8.914], [7.645, 0.968, 11.288], [1.066, 7.268, 12.297], [6.719, 10.214, 5.823], [3.318, 1.574, 5.564], [5.481, 2.404, 7.348], [1.225, 1.28, 11.965], [9.981, 5.881, 16.348], [8.514, 4.124, 5.95], [2.381, 0.53, 9.8], [6.064, 8.851, 5.198], [6.067, 3.516, 11.083], [7.017, 6.009, 14.111], [1.253, 4.799, 7.66], [2.545, 7.185, 11.516], [6.796, 2.699, 21.933], [6.723, 8.32, 18.249], [8.26, 2.696, 23.326], [6.456, 7.263, 11.929], [0.395, 4.356, 20.028], [1.542, 6.199, 21.936], [1.543, 9.703, 21.933], [1.545, 2.702, 21.943], [9.518, 9.712, 21.736], [4.306, 7.953, 23.692], [10.645, 0.871, 20.042], [6.04, 0.796, 16.283], [10.366, 9.386, 17.829], [7.113, 4.444, 23.755], [4.27, 9.713, 21.737], [9.456, 2.878, 15.607], [10.694, 4.367, 16.225], [4.305, 4.451, 23.703], [5.682, 7.947, 22.227], [8.265, 6.196, 23.325], [8.076, 4.846, 18.97], [1.868, 7.952, 23.745], [9.521, 2.7, 21.744], [5.676, 0.949, 22.225], [4.593, 2.692, 19.684], [8.547, 3.732, 13.94], [5.583, 8.047, 20.084], [0.427, 0.952, 22.228], [7.73, 10.207, 18.712], [1.623, 7.858, 18.437], [9.491, 5.947, 19.597], [7.118, 7.947, 23.751], [4.414, 6.415, 19.572], [3.904, 9.922, 19.693], [8.265, 9.701, 23.322], [1.293, 2.462, 19.501], [4.929, 9.422, 17.986], [3.162, 10.715, 15.622], [3.015, 6.199, 23.322], [6.792, 9.698, 21.937], [3.013, 2.7, 23.33], [9.552, 4.451, 23.699], [3.03, 3.585, 18.75], [1.861, 0.949, 23.754], [4.326, 7.804, 15.072], [2.698, 2.96, 15.361], [5.89, 6.432, 18.108], [5.46, 0.868, 20.062], [9.552, 0.948, 23.7], [10.792, 7.943, 20.063], [5.2, 4.581, 20.142], [6.794, 4.709, 17.364], [7.11, 0.949, 23.751], [3.499, 6.994, 12.761], [4.303, 0.952, 23.699], [1.864, 4.453, 23.757], [0.43, 7.952, 22.223], [7.295, 1.424, 17.659], [4.892, 9.487, 15.923], [0.429, 4.448, 22.231], [9.216, 1.658, 17.19], [9.52, 6.202, 21.739], [9.557, 7.953, 23.692], [4.272, 6.197, 21.739], [3.014, 9.704, 23.32], [4.27, 2.704, 21.745], [5.677, 4.445, 22.23], [1.304, 1.993, 17.576], [6.794, 6.195, 21.94], [9.47, 9.585, 19.586], [3.062, 7.992, 19.874], [10.456, 6.834, 15.174], [8.399, 5.548, 16.448], [7.11, 8.382, 13.642], [10.003, 0.3, 13.159], [4.77, 2.331, 13.77], [6.512, 1.578, 14.267], [1.877, 8.473, 16.49], [4.746, 5.87, 14.314], [1.251, 10.563, 16.705], [5.656, 10.087, 14.089], [1.909, 7.607, 14.521], [6.164, 2.914, 18.351], [1.042, 9.82, 14.096], [8.461, 0.833, 14.641], [4.917, 4.708, 16.272], [7.372, 2.989, 16.092], [2.263, 9.899, 18.465], [2.713, 4.416, 16.709], [2.696, 1.509, 13.9], [10.551, 6.395, 17.84], [2.918, 6.224, 18.103], [6.751, 8.558, 16.228], [8.992, 1.696, 11.852], [2.964, 1.336, 19.906], [9.184, 5.873, 12.492]]}, "notes_on_the_results": {"known_limit": "Where our DFT code holds a lanthanide's 4f shell in the core, it uses pslibrary's PAW files with an added f projector. That projector was set by agreement with VASP, so a repeat in VASP isn't wholly independent. "}, "run_times": ["melt and quench of 2 cells with the learned potential PET-MAD, 64 runs (168 atoms): 2,068 to 5,717 s each on 4 vCPUs (AMD EPYC, Intel Xeon).", "r²SCAN relaxation in our DFT code, 128 runs (168 atoms): 324 to 1,745 s each on 16 vCPUs (AMD EPYC, Intel Xeon).", "HSE06 single point in our DFT code, 4 runs (168 atoms): 558 to 1,203 s each on 16 vCPUs (AMD EPYC, Intel Xeon)."]}